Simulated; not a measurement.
{"formula": "CaHg2Cl6", "space_group": "P-1", "property": "band gap", "method": {"name": "HSE06, without phonons or spin–orbit coupling, but for the values that name the coupling", "program": "dft", "known_error": "In our tests on 150 semiconductors to which it gave 1 to 4 eV, HSE06 missed the measured gap by 0.3 eV on average, and was up to about 1 eV too narrow in ionic ones."}, "notes": ["The change that spin–orbit coupling makes to the gap is from HSE06 made self-consistent with it."], "structure": {"cell": {"a": 4.004, "b": 6.54, "c": 9.616, "alpha": 77.77, "beta": 86.99, "gamma": 86.01}, "sites": [["Ca", "1a", 0, 0, 0], ["Hg", "2i", 0.3482, 0.4091, 0.3308], ["Cl", "2i", 0.0471, 0.4042, 0.8359], ["Cl", "2i", 0.2533, 0.754, 0.4997], ["Cl", "2i", 0.4668, 0.1016, 0.1608]], "relaxed_in": "r²SCAN+rVV10", "starting_structure": "a calculated one from the Alexandria database"}, "values": {"band_gap_eV": 3.99, "gap_type": "direct", "valence_top_at": "Γ", "conduction_bottom_at": "Γ", "least_direct_gap_eV": 3.99, "band_gap_with_spin_orbit_eV": 3.97, "least_direct_gap_with_spin_orbit_eV": 3.97}, "ground_state": {"method": "r²SCAN+rVV10", "program": "dft", "energy_above_hull_meV_per_atom": 30, "band_gap_eV": 3.11, "band_gap_with_spin_orbit_eV": 3.09, "magnetic_order": "none"}, "run_times": {"this_property": ["HSE06 single point with band energies (9 atoms, 24 k-points, bands at 4 k-points): 11 s on 16 vCPUs (AMD EPYC).", "HSE06 single point (9 atoms, 16 k-points): 10 s on 16 vCPUs (Intel Xeon).", "HSE06+SOC single point (9 atoms, 16 k-points): 53 s on 16 vCPUs (Intel Xeon).", "Together these used 20 vCPU-minutes."]}}